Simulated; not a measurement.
{"formula": "Ag2Au3Al2", "space_group": "C2/m", "property": "Mössbauer parameters", "of": {"nucleus": "197Au"}, "method": {"name": "r²SCAN", "program": "dft", "known_error": "Those of linear gold(I) were 11 to 38% too small, and those of square-planar gold(III) up to 1.9 mm/s off, most of all where the measured one is near zero."}, "notes": ["Spin–orbit coupling is left out, which can move the gradients at and beside Au. In our tests it moved some heavy elements' by next to nothing, and Bi's in Bi₂Se₃ by over half.", "The line was fitted to shifts from −1.47 to +2.45 mm/s, so one outside that range may be further off."], "values": {"sites": {"Au1": {"isomer_shift_mm_per_s": null, "quadrupole_splitting_mm_per_s": -1.76, "Vzz_1e21_V_per_m2": -15.0, "asymmetry": 0.8, "Vzz_axis": "at 55° to its shortest bond (to Al)"}, "Au2": {"isomer_shift_mm_per_s": null, "quadrupole_splitting_mm_per_s": 1.19, "Vzz_1e21_V_per_m2": 11.0, "asymmetry": 0.35, "Vzz_axis": "along b"}}}, "structure": {"cell": {"a": 9.238, "b": 4.141, "c": 6.799, "beta": 110.49}, "sites": [["Ag", "4i", 0.3544, 0, 0.2173], ["Au", "2a", 0, 0, 0], ["Au", "4i", 0.1283, 0, 0.4448], ["Al", "4i", 0.3515, 0, 0.7953]], "relaxed_in": "r²SCAN", "starting_structure": "a calculated one from the Alexandria database"}, "ground_state": {"method": "r²SCAN", "program": "dft", "energy_above_hull_meV_per_atom": 101, "magnetic_order": "none"}, "notes_on_the_results": {"notes": ["The parameters are for atoms at rest. Velocities are for the γ ray of 77.3 keV. The splitting has the sign of eQVzz, for the ground level's tabulated quadrupole moment Q of +547 mb (Stone, IAEA, INDC(NDS)-0833, 2021). A site's number counts its element's sites in the structure's order.", "At Au1 the isomer shift comes out as +3.12 mm/s.", "At Au2 the isomer shift comes out as +1.97 mm/s.", "By Löwdin's projections in the DFT code, Au1's d orbitals hold 9.64 electrons, and dxy + dx²−y² − (dxz + dyz)/2 − dz² is +0.02, with z along the axis of Vzz; Au2's d orbitals hold 9.68 electrons, and dxy + dx²−y² − (dxz + dyz)/2 − dz² is −0.01, with z along the axis of Vzz. These counts move charge from anions to cations, so they compare only between sites with like neighbours, and to about 0.03 electron. A positive imbalance makes Vzz more positive, but uneven p orbitals, which aren't counted, often outweigh it.", "The isomer shift is against a source in Pt, from the density at the nucleus by a straight line that is fitted to the measured shifts of 12 sites. It misses those by nearly a fifth of their range, so the shift isn't given as a value."]}, "run_times": {"this_property": ["r²SCAN single point with electric field gradients (7 atoms, 3,750 k-points): 37 s on 16 vCPUs (Intel Xeon).", "r²SCAN single point with electric field gradients on a coarser k-mesh as a check (7 atoms, 1,536 k-points): 2.0 min on 4 vCPUs (Intel Xeon).", "r²SCAN single point (7 atoms, 810 k-points): 14 s on 16 vCPUs (AMD EPYC).", "Together these used 22 vCPU-minutes."]}}